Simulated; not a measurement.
{"formula": "CdZnMnTe3", "space_group": "Imm2", "property": "band gap", "method": {"name": "HSE06, without phonons or spin–orbit coupling, but for the values that name the coupling", "program": "dft", "known_error": "In our tests on eight chalcogenides of divalent manganese, HSE06 missed the measured gap by 0.3 eV on average, and was about 1 eV too narrow in the one oxide."}, "notes": ["Whether the gap is direct is judged in the zone of the magnetic cell, which is twice as large as the crystal's primitive cell and folds its bands.", "That is with the moments along c, and is only an estimate, since a magnet's band edges may be other states in the two methods.", "The remaining notes are on the crystal's structure and ground state.", "r²SCAN+rVV10 can choose the wrong magnetic order, or give one to a crystal that really has none."], "values": {"band_gap_eV": 2.29, "gap_type": "direct", "least_direct_gap_eV": 2.29, "band_gap_with_spin_orbit_eV": 2.09}, "structure": {"cell": {"a": 4.419, "b": 4.432, "c": 19.05}, "sites": [["Cd", "2a", 0, 0, 0], ["Zn", "2a", 0, 0, 0.333], ["Mn", "2a", 0, 0, 0.6726], ["Te", "2b", 0, 0.5, 0.2556], ["Te", "2b", 0, 0.5, 0.591], ["Te", "2b", 0, 0.5, 0.91]], "relaxed_in": "r²SCAN+rVV10", "starting_structure": "a calculated one from the Materials Project"}, "ground_state": {"method": "r²SCAN+rVV10", "program": "dft", "energy_above_hull_meV_per_atom": 18, "band_gap_eV": 1.81, "band_gap_with_spin_orbit_eV": 1.61, "magnetic_order": "antiferromagnetic"}, "notes_on_the_results": {"notes": ["The gap with spin–orbit coupling is HSE06's, less the 0.20 eV that the coupling takes from the gap in r²SCAN+rVV10 on this structure."]}, "run_times": {"this_property": ["HSE06 single point with band energies (12 atoms, 36 k-points, bands at 3 k-points, spin-polarised): 59 s on 16 vCPUs (AMD EPYC).", "PBEsol+U single point (12 atoms, 12 k-points, spin-polarised): 8 s on 4 vCPUs (Intel Xeon Platinum 8488C).", "HSE06 single point (12 atoms, 36 k-points, spin-polarised): 32 s on 16 vCPUs (AMD EPYC).", "Together these used 25 vCPU-minutes."]}}